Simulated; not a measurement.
{"material": "amorphous Ga₄₅In₄₅Zn₁₀ oxide", "nominal_atomic_percent": {"Ga": 18.37, "In": 18.37, "O": 59.18, "Zn": 4.08}, "how_its_cells_were_made": "The learned potential PET-MAD-S 1.6 cooled 6 melts of about 98 atoms (starting temperature 3200 to 3600 K) at 70 to 80 K/ps, with its pressure corrected to DFT's, to 45% of their starting temperature, and then to 300 K in a few ps. VASP, in r²SCAN+rVV10 without spin, then relaxed each glass's atoms and volume at 0 K. Springs kept the hot anions from pairing. So fast a quench leaves more disorder than a real glass has, and the composition may really crystallise or unmix.", "cell": "Number 3 of 6. One cell's values scatter about the glass's.", "atoms_in_the_cell": {"Ga": 18, "In": 18, "O": 58, "Zn": 4}, "structure": {"method": "A learned potential's quench, last relaxed in r²SCAN+rVV10 by our DFT code.", "cubic_cell_side_angstrom": 10.562, "positions_angstrom": {"Ga": [[0.57, 2.89, 8.58], [5.54, 3.89, 10.11], [0.82, 5.61, 6.62], [6.17, 1.39, 1.73], [7.79, 9.92, 5.72], [1.44, 0.92, 1.79], [4.97, 9.89, 7.01], [7.39, 6.43, 10.31], [2.97, 4.9, 9.3], [3.56, 5.05, 4.81], [0.53, 3.97, 1.42], [9.27, 3.76, 5.65], [9.14, 1.35, 3.25], [3.53, 3.43, 2.06], [10.23, 5.65, 9.58], [2.0, 7.1, 1.26], [5.15, 0.98, 9.38], [8.43, 7.08, 7.29]], "In": [[5.29, 6.22, 7.12], [4.75, 8.33, 4.32], [0.97, 1.81, 5.66], [2.47, 8.03, 6.72], [3.99, 0.77, 4.26], [7.29, 9.24, 9.89], [6.24, 3.02, 4.6], [10.2, 10.06, 7.39], [8.01, 3.97, 1.64], [7.63, 2.05, 7.86], [0.66, 5.94, 3.75], [7.38, 9.05, 2.54], [4.87, 6.37, 1.76], [10.51, 9.07, 4.02], [7.77, 6.26, 4.28], [4.02, 2.61, 7.04], [4.0, 9.55, 1.45], [9.47, 0.97, 0.14]], "O": [[4.84, 4.23, 5.89], [8.6, 5.08, 10.19], [0.76, 4.2, 10.02], [4.86, 5.12, 8.79], [2.88, 2.2, 5.29], [8.44, 10.25, 4.03], [8.91, 7.78, 3.43], [5.43, 1.36, 5.83], [0.88, 1.26, 7.72], [7.62, 3.36, 6.24], [2.7, 0.04, 2.75], [2.19, 6.05, 7.87], [1.81, 2.72, 2.13], [3.54, 7.74, 2.55], [9.61, 5.46, 5.11], [6.23, 7.32, 3.21], [3.61, 9.61, 5.6], [7.57, 0.08, 1.0], [7.13, 4.53, 3.46], [0.94, 7.3, 5.52], [6.4, 10.5, 8.47], [6.71, 2.75, 0.51], [1.79, 4.79, 5.11], [10.39, 0.2, 2.41], [4.38, 8.18, 7.82], [1.1, 0.83, 10.53], [9.42, 9.75, 9.48], [4.78, 0.76, 0.54], [3.86, 0.54, 8.12], [2.54, 3.29, 8.37], [5.42, 8.37, 0.27], [0.78, 7.77, 2.59], [0.6, 10.32, 5.46], [3.28, 6.3, 0.05], [3.99, 6.75, 5.5], [7.26, 7.38, 8.74], [6.25, 5.34, 0.66], [2.42, 8.8, 0.22], [4.81, 2.26, 2.89], [6.19, 9.09, 5.84], [7.42, 1.96, 3.06], [4.16, 4.85, 3.09], [5.7, 2.6, 8.62], [8.04, 7.81, 0.82], [1.74, 5.33, 2.01], [9.66, 2.59, 1.52], [9.96, 2.49, 4.48], [1.39, 9.14, 8.16], [3.85, 3.68, 0.27], [9.95, 6.22, 7.86], [0.11, 3.75, 6.92], [7.14, 6.29, 6.26], [9.73, 5.15, 2.19], [0.34, 7.02, 0.05], [8.57, 0.67, 6.69], [8.96, 8.6, 6.44], [9.29, 2.32, 9.1], [5.47, 10.04, 3.02]], "Zn": [[2.12, 0.3, 8.94], [3.89, 7.88, 9.64], [0.6, 8.8, 9.93], [9.66, 7.09, 1.65]]}}, "density": {"method": "The volume that VASP's r²SCAN+rVV10 gave after the learned potential's quench.", "known_error": "It was 4% from the measured density (root mean square) in 45 oxide glasses and dense films.", "g_per_cm3": 6.36}, "thermal_conductivity": {"method": "Calculated by the harmonic theory of Allen and Feldman, in r²SCAN+rVV10 without spin, by our plane-wave PAW DFT code. That relaxed the cell's atoms again at its volume, to 0.003 eV/Å, and found its force constants by perturbation theory, at 500 eV and Γ. They were interpolated to 4×4×4 wavevectors, with the long-ranged forces of the Born charges. A mode's diffusivity sums its couplings to the others by the heat flux, and we gave that sum's delta function a Gaussian's standard deviation of 1.1 meV, which is four spacings of the lower half of the modes. The modes have Bose–Einstein statistics, and the structure is frozen at every temperature. Anharmonicity, the long free paths of sound waves, any electrons' heat and a film's interfaces are left out.", "known_error": "It usually reads low, and it failed its check on films. For about 55 bulk oxide glasses at room temperature, it gave a median 0.8 of the measured value, and 0.65 to 1.1 for eight in ten. About a quarter of those were measured as diffusivities, which we multiplied by our own heat capacities. For 19 oxide and nitride films the median was 0.8 too, but that range was 0.5 to 1.6, and it predicted the changes between one laboratory's films no better than assuming none. In–Zn and In–Ga–Zn oxides read 0.45 to 0.75, and no oxide of Hf or Zr could be checked. Other temperatures are nearly unchecked, and the cold values can be much lower still, as Si₃N₄'s was at 100 K.", "at_300_k_w_per_m_k": 0.87, "along_x_y_and_z_at_300_k_w_per_m_k": [0.853, 0.851, 0.905], "by_temperature_w_per_m_k": {"100 K": 0.48, "150 K": 0.638, "200 K": 0.746, "250 K": 0.819, "300 K": 0.87, "400 K": 0.931, "500 K": 0.964, "600 K": 0.983}}, "dielectric_response": {"method": "Perturbation theory in r²SCAN+rVV10 by our DFT code, on a shifted 2×2×2 mesh, with the ions' part from the harmonic modes at Γ. One soft mode can dominate that part in a cell.", "known_error": "These weren't themselves checked against measurements. In 356 oxide cells both constants were a median 2% above those of a method in VASP, whose static constant erred by about 25% against measured oxides. That one was 1.6 to 1.8 times too high for five of nine films with much La or Zr, and only 0.4 to 0.6 of the four highest measured constants, those of Nb₂O₅, SrTa₂O₆, LaLuO₃ and a bismuth borate.", "electronic_dielectric_constant": 4.15, "static_dielectric_constant": 16.4, "mean_born_charges_e": {"Ga": 3.03, "In": 3.29, "O": -2.11, "Zn": 2.12}}, "run_times": ["r²SCAN+rVV10 relaxation, perturbation theory with a field and Allen–Feldman sums in our DFT code (98 atoms): 659 s on 16 vCPUs (AMD EPYC)."]}